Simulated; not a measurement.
{"formula": "BaEuMgTe3", "space_group": "Cmcm", "property": "Mössbauer parameters", "of": {"nucleus": "151Eu"}, "method": {"name": "r²SCAN+rVV10", "program": "dft", "known_error": "In our tests its isomer shifts missed 26 measured ones by 1.3 mm/s on average, of a range of 14."}, "notes": ["The parameters are for atoms at rest. Velocities are for the γ ray of 21.54 keV. The coupling is eQVzz, for the ground level's tabulated quadrupole moment Q of +903 mb (Stone, IAEA, INDC(NDS)-0833, 2021).", "The isomer shift is against EuF₃, from the density at the nucleus by a straight line that is fitted to the measured shifts of 26 sites. It spreads the shifts of Eu(II) about half as widely again as they are measured. For Eu(III) it has held only in oxides and a fluoride. Beside Cl and Br, r²SCAN left that ion partly divalent, and its shift 4 mm/s too low. We haven't compared this nucleus's calculated couplings with measured ones.", "Spin–orbit coupling is left out, which can move the gradients at and beside Eu and Te. In our tests it moved some heavy elements' by next to nothing, and Bi's in Bi₂Se₃ by over half.", "The gradients are those of the magnetic state, whose order, uneven filling of the orbitals or slight distortion can give a site a gradient or an asymmetry that the structure's symmetry forbids.", "In a metal, Eu that is really trivalent or of intermediate valence can come out too nearly divalent, with a shift that is several mm/s too low.", "The remaining notes are on the crystal's structure and ground state.", "r²SCAN can make the volume of a compound of divalent Eu 5% too small."], "caution": "The crystal's structure or ground state is in some doubt; see the notes after the results.", "values": {"sites": {"Eu": {"isomer_shift_mm_per_s": -12.0, "quadrupole_coupling_mm_per_s": 1.81, "Vzz_1e21_V_per_m2": 1.44, "asymmetry": 0.33, "Vzz_axis": "towards a neighbouring Te"}}}, "structure": {"cell": {"a": 4.635, "b": 15.219, "c": 12.042}, "sites": [["Ba", "4c", 0, 0.2474, 0.25], ["Eu", "4a", 0, 0, 0], ["Mg", "4c", 0, 0.53, 0.25], ["Te", "4c", 0, 0.9216, 0.25], ["Te", "8f", 0, 0.3585, 0.5691]], "relaxed_in": "r²SCAN+rVV10", "starting_structure": "a calculated one from the Open Quantum Materials Database"}, "ground_state": {"method": "r²SCAN+rVV10", "program": "dft", "energy_above_hull_meV_per_atom": 37, "magnetic_order": "ferromagnetic", "kind_of_order_is_decided_in_this_method": false}, "notes_on_the_results": {"notes": ["No hyperfine field is given, since in our tests at Eu and Gd its contact part was 3 to 8 times the whole measured field.", "The remaining notes are on the crystal's structure and ground state.", "The magnetic order is undecided, since the lowest states are too close to rank with confidence.", "r²SCAN puts europium's filled 4f states too high, which often closes a gap, and then makes its magnetic order unreliable. In that functional the crystal's electrons nearly fill whole bands, so the real one may well be a semiconductor.", "Spin–orbit coupling takes the ground state's density of states at the Fermi level from 0.05 to 0.00 per eV per atom.", "r²SCAN+rVV10 can choose the wrong magnetic order in a metal."]}, "run_times": {"this_property": ["r²SCAN+rVV10 single point with electric field gradients, 2 runs (12 atoms, spin-polarised): 81 s (216 k-points) and 3.4 min (450 k-points) on 16 vCPUs (Intel Xeon)."]}}